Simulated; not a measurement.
{"material": "amorphous SiO₂/largely crystalline HfO₂ with an oxide layer of 75% Pa and 25% V", "family": "dipole layers between amorphous silica and largely crystalline hafnia", "design": {"dopant": "V", "codopant": "Pa", "share": 75}, "added_cations_1e14_per_cm2": {"Pa": 5.44, "V": 1.81}, "method": "Learned potentials made this structure. NEP89 quenched the two films, and PET-MAD relaxed them, and then, with every mass set to 25 u, melted the middle of the stack at 5000 K, held it at 3200 K for 4.5 ps, cooled it to 1400 K in 9 ps and then to 100 K, and relaxed it. r²SCAN at 500 eV (PAW, Γ point, dipole correction) then relaxed it for up to 12 steps, towards 0.12 eV/Å. Atoms tagged 0 stayed where the potentials put them, and those tagged 2 moved as one body. The undoped stacks' and crystalline oxides' values were calculated beforehand in the DFT code, with the same PAW files. A threshold shift is the vacuum step of a blank, which is the same stack with a layer of HfO₂, less this stack's.", "check_against_measurements": "This method missed its check: for six elements, differences between mean shifts were 0.32 V off, where 0.25 was allowed and predicting no change gives 0.44. That supports a large change's direction, and not its size. The other quantities are unchecked. No measured shift was compared for Pa. No measured shift was compared for V.", "limits": "There is no silicon channel, gate metal or fixed charge, and the layer was put at the interface by hand. The potentials have no explicit long-range electrostatics. PET-MAD's energies favour large dipoles more than r²SCAN's do, so it probably exaggerates differences between layers. The slab's free faces can set its gap. The melt's height is fixed by an assumed volume for each oxide, which the added thickness mostly repeats.", "note": "This is one small glass. Its step scatters from glass to glass by 0.6 to 1.2 V, depending on the layer, so only the mean of many is a prediction. A state's shares are as the DFT code divides it among the atoms, and another division would give other shares.", "zero_of_the_shifts": "The blank only adds HfO₂ to HfO₂, which should shift nothing, yet its vacuum step lies 0.26 ± 0.05 V from that of the stack with no layer, for an unknown cause. So the zero of these shifts is unsure by about that much, and those from the blank were mostly more negative than the measured ones.", "threshold_shift_of_all_cells_V": {"mean": -0.267, "standard_error": 0.06, "cells": 127, "mean_from_the_stack_with_no_layer": -0.001}, "r2SCAN": {"vacuum_step_hafnia_less_silica_eV": -1.458, "slab_gap_eV": 2.28, "highest_filled_state_shares": {"Si": 0.0, "O": 0.87, "Hf": 0.02, "Pa": 0.1, "V": 0.0}, "lowest_empty_state_shares": {"Si": 0.0, "O": 0.22, "Hf": 0.03, "Pa": 0.02, "V": 0.74}, "threshold_shift_V": 0.21, "largest_force_left_eV_per_angstrom": 0.106, "dopants": {"Pa": {"effective_coordination_number": 5.52, "oxygen_bond_angstrom": 2.182, "share_of_its_oxygens_on_Si": 0.38, "share_of_its_oxygens_on_Hf": 0.48}, "V": {"effective_coordination_number": 4.18, "oxygen_bond_angstrom": 1.758, "share_of_its_oxygens_on_Si": 0.2, "share_of_its_oxygens_on_Hf": 0.7}}, "Si_O_Si_bridges": 41, "oxygens_on_one_Si": 13, "O_O_bonds": 0}, "structure_from_the_learned_potentials": {"cell_angstrom": [10.5, 10.5, 30.0], "elements": "Si O O O O O O Si O Si O O Si O Si Si O O O O O O O Si O Si Si Si O Si O O Si O Si O O O Si Si O O O O O O Si Si O O O O O O Si Si O O O O O Si Si O O O O Si O Si O Si Hf O O Hf O O Hf Hf Hf O O Hf O O Hf O O O O O O Hf Hf O O Hf O O O O O O O O Hf O O Hf O O Hf Hf O O Hf O O O O O O Hf O Hf O O O Hf O O O Hf Hf Hf Hf O O O O O Hf Hf O O O O O O O O O O Pa Pa V O O O O O O Pa Pa O O Pa Pa O O V", "tags": "1110101010101110100110010101011000111110100101100001110011010011010000012111122211122211212122121112111211122212212212112221211112122121212122221111111111111111111111111111", "positions_angstrom": [[8.201, 3.475, 11.794], [2.028, 0.188, 11.265], [9.029, 6.982, 11.69], [4.388, 4.452, 6.221], [8.382, 1.704, 19.082], [7.135, 4.186, 6.154], [1.648, 2.768, 11.83], [8.097, 5.47, 6.53], [7.068, 2.821, 12.656], [2.338, 1.19, 5.966], [6.516, 1.046, 9.98], [5.652, 2.505, 7.598], [5.64, 7.559, 9.786], [7.022, 6.704, 9.93], [9.33, 4.529, 14.619], [0.326, 8.301, 8.59], [6.664, 7.39, 18.3], [5.387, 7.601, 8.199], [7.51, 8.94, 7.132], [6.106, 0.08, 12.462], [3.397, 5.839, 12.864], [2.685, 3.723, 7.933], [7.8, 0.941, 7.723], [0.408, 3.223, 10.863], [9.202, 10.196, 5.577], [8.794, 0.308, 15.241], [0.176, 9.542, 5.908], [10.049, 5.806, 12.123], [9.549, 5.746, 5.829], [2.761, 1.614, 11.393], [6.358, 9.583, 16.745], [5.148, 8.707, 5.937], [6.307, 1.23, 8.37], [0.181, 9.492, 7.522], [1.64, 9.135, 11.161], [4.481, 6.862, 10.666], [9.49, 8.242, 9.477], [2.674, 8.238, 11.984], [7.326, 5.266, 9.26], [5.132, 10.328, 6.193], [9.336, 6.112, 14.978], [1.743, 5.409, 5.993], [5.978, 4.854, 8.435], [0.175, 4.851, 10.958], [0.517, 6.892, 7.8], [3.283, 1.952, 9.864], [3.905, 7.2, 12.161], [0.481, 6.482, 6.226], [0.49, 7.967, 5.44], [2.345, 2.781, 5.508], [3.814, 0.568, 5.648], [5.77, 9.069, 10.304], [1.558, 8.626, 9.606], [9.488, 2.586, 11.356], [2.765, 4.144, 6.363], [6.256, 7.944, 6.868], [7.704, 4.273, 10.481], [8.12, 9.585, 11.233], [8.501, 5.274, 8.105], [3.946, 1.679, 12.421], [6.557, 0.323, 5.53], [7.849, 10.387, 6.461], [6.636, 10.232, 11.001], [0.132, 8.993, 11.775], [1.267, 0.123, 5.336], [0.821, 2.698, 9.396], [5.297, 0.058, 7.819], [2.272, 2.344, 8.679], [1.971, 1.234, 7.549], [5.749, 4.013, 7.044], [7.004, 6.656, 6.25], [9.261, 8.477, 11.059], [10.002, 2.188, 24.229], [4.483, 10.47, 14.817], [4.955, 3.996, 20.958], [8.917, 5.604, 20.541], [7.891, 3.911, 21.057], [3.604, 3.936, 24.656], [2.162, 7.435, 23.134], [4.753, 5.685, 24.222], [1.359, 3.822, 19.082], [3.126, 0.428, 20.913], [2.716, 7.375, 21.082], [10.0, 5.687, 24.237], [6.002, 5.686, 22.637], [6.044, 0.434, 24.603], [9.298, 2.397, 20.721], [2.413, 3.907, 20.943], [8.853, 7.438, 24.664], [0.287, 3.829, 14.619], [8.856, 0.444, 24.664], [1.673, 9.345, 14.746], [8.854, 3.936, 24.659], [4.751, 9.182, 24.227], [9.479, 8.994, 20.89], [0.752, 9.18, 22.652], [4.017, 8.029, 16.017], [4.91, 3.81, 17.722], [8.705, 0.344, 16.876], [0.795, 3.938, 24.602], [6.54, 4.806, 17.726], [5.045, 7.863, 13.104], [9.328, 0.447, 21.244], [3.28, 9.184, 22.84], [10.292, 7.155, 20.476], [8.986, 5.833, 18.593], [0.062, 7.342, 18.407], [8.531, 2.188, 22.84], [0.796, 0.437, 24.602], [7.417, 7.437, 23.13], [5.57, 9.716, 19.556], [3.604, 7.435, 24.654], [10.003, 9.186, 24.239], [4.178, 5.778, 20.8], [8.53, 9.189, 22.853], [3.276, 5.685, 22.838], [3.026, 6.683, 17.302], [0.759, 2.186, 22.646], [1.85, 6.233, 15.45], [5.507, 2.171, 19.2], [0.75, 5.69, 22.65], [3.283, 2.184, 22.845], [6.045, 3.942, 24.602], [3.884, 2.394, 20.534], [3.605, 0.433, 24.658], [3.709, 9.01, 20.338], [0.188, 9.337, 19.222], [6.725, 6.992, 15.492], [0.514, 3.281, 17.186], [7.418, 0.438, 23.136], [0.471, 1.948, 19.502], [8.529, 5.688, 22.849], [6.044, 7.432, 24.598], [7.87, 5.925, 16.772], [7.415, 3.938, 23.13], [9.989, 0.539, 18.421], [4.751, 2.185, 24.234], [8.103, 9.355, 19.438], [6.005, 2.192, 22.652], [3.995, 0.358, 17.658], [0.794, 7.437, 24.612], [6.005, 9.181, 22.645], [2.166, 3.935, 23.129], [2.168, 0.434, 23.131], [2.256, 2.282, 15.278], [9.93, 1.404, 14.847], [3.208, 8.386, 18.57], [9.333, 7.628, 16.891], [10.329, 4.202, 20.399], [3.141, 2.933, 18.708], [9.154, 9.332, 14.638], [3.993, 5.614, 18.833], [8.192, 4.1, 15.644], [1.354, 8.113, 16.985], [6.367, 0.787, 17.896], [5.845, 8.705, 14.878], [6.649, 8.278, 19.643], [1.363, 5.767, 18.296], [5.639, 2.302, 16.543], [8.958, 4.639, 12.881], [7.292, 0.677, 14.761], [7.805, 7.461, 21.016], [5.241, 7.504, 20.598], [2.843, 9.951, 16.402], [0.213, 7.828, 14.962], [0.898, 0.73, 16.931], [3.752, 4.872, 16.401], [2.73, 4.594, 14.425], [5.568, 1.703, 13.831], [4.481, 3.583, 14.181], [0.627, 6.336, 13.138], [0.694, 2.248, 15.848]]}, "structure_after_r2SCAN": {"cell_angstrom": [10.5, 10.5, 30.0], "elements": "Si O O O O O O Si O Si O O Si O Si Si O O O O O O O Si O Si Si Si O Si O O Si O Si O O O Si Si O O O O O O Si Si O O O O O O Si Si O O O O O Si Si O O O O Si O Si O Si Hf O O Hf O O Hf Hf Hf O O Hf O O Hf O O O O O O Hf Hf O O Hf O O O O O O O O Hf O O Hf O O Hf Hf O O Hf O O O O O O Hf O Hf O O O Hf O O O Hf Hf Hf Hf O O O O O Hf Hf O O O O O O O O O O Pa Pa V O O O O O O Pa Pa O O Pa Pa O O V", "tags": "1110101010101110100110010101011000111110100101100001110011010011010000012111122211122211212122121112111211122212212212112221211112122121212122221111111111111111111111111111", "positions_angstrom": [[8.204, 3.456, 11.767], [1.999, 0.196, 11.255], [9.0, 6.991, 11.656], [4.388, 4.452, 6.221], [8.327, 1.702, 18.938], [7.135, 4.186, 6.154], [1.663, 2.79, 11.813], [8.097, 5.47, 6.53], [7.09, 2.776, 12.635], [2.338, 1.19, 5.966], [6.507, 1.039, 9.977], [5.652, 2.505, 7.598], [5.631, 7.548, 9.779], [7.006, 6.688, 9.942], [9.388, 4.474, 14.534], [0.326, 8.301, 8.59], [6.734, 7.354, 18.188], [5.387, 7.601, 8.199], [7.51, 8.94, 7.132], [6.072, 0.084, 12.455], [3.343, 5.792, 12.748], [2.685, 3.723, 7.933], [7.8, 0.941, 7.723], [0.413, 3.224, 10.844], [9.202, 10.196, 5.577], [8.786, 0.276, 15.132], [0.176, 9.542, 5.908], [10.025, 5.812, 12.057], [9.549, 5.746, 5.829], [2.759, 1.609, 11.383], [6.327, 9.519, 16.675], [5.148, 8.707, 5.937], [6.307, 1.23, 8.37], [0.181, 9.492, 7.522], [1.634, 9.139, 11.148], [4.429, 6.842, 10.586], [9.482, 8.254, 9.463], [2.677, 8.248, 11.967], [7.324, 5.26, 9.255], [5.132, 10.328, 6.193], [9.421, 6.035, 14.958], [1.743, 5.409, 5.993], [5.978, 4.854, 8.435], [0.168, 4.854, 10.908], [0.517, 6.892, 7.8], [3.288, 1.95, 9.861], [3.879, 7.163, 12.088], [0.481, 6.482, 6.226], [0.49, 7.967, 5.44], [2.345, 2.781, 5.508], [3.814, 0.568, 5.648], [5.767, 9.049, 10.318], [1.559, 8.621, 9.6], [9.502, 2.576, 11.344], [2.765, 4.144, 6.363], [6.256, 7.944, 6.868], [7.704, 4.25, 10.459], [8.114, 9.602, 11.225], [8.501, 5.274, 8.105], [3.927, 1.641, 12.434], [6.557, 0.323, 5.53], [7.849, 10.387, 6.461], [6.616, 10.231, 11.002], [0.126, 8.986, 11.76], [1.267, 0.123, 5.336], [0.82, 2.685, 9.385], [5.297, 0.058, 7.819], [2.272, 2.344, 8.679], [1.971, 1.234, 7.549], [5.749, 4.013, 7.044], [7.004, 6.656, 6.25], [9.249, 8.492, 11.04], [9.959, 2.196, 24.045], [4.519, 10.436, 14.769], [4.938, 4.012, 20.76], [8.911, 5.609, 20.376], [7.855, 3.934, 20.882], [3.561, 3.945, 24.472], [2.119, 7.444, 22.95], [4.71, 5.693, 24.038], [1.323, 3.828, 18.927], [3.12, 0.435, 20.73], [2.707, 7.391, 20.89], [9.957, 5.696, 24.054], [5.959, 5.694, 22.453], [6.001, 0.443, 24.419], [9.258, 2.418, 20.548], [2.393, 3.921, 20.774], [8.809, 7.447, 24.48], [0.344, 3.782, 14.471], [8.813, 0.452, 24.48], [1.646, 9.376, 14.652], [8.81, 3.944, 24.475], [4.708, 9.191, 24.044], [9.47, 8.997, 20.73], [0.709, 9.189, 22.468], [4.058, 8.014, 15.863], [4.924, 3.807, 17.587], [8.681, 0.316, 16.763], [0.752, 3.947, 24.418], [6.554, 4.804, 17.533], [5.056, 7.771, 13.017], [9.356, 0.456, 21.043], [3.237, 9.192, 22.656], [10.278, 7.157, 20.332], [9.038, 5.827, 18.424], [0.099, 7.342, 18.271], [8.488, 2.197, 22.656], [0.753, 0.446, 24.418], [7.374, 7.446, 22.947], [5.576, 9.743, 19.393], [3.561, 7.444, 24.471], [9.96, 9.195, 24.056], [4.155, 5.787, 20.623], [8.487, 9.198, 22.669], [3.233, 5.694, 22.655], [3.06, 6.65, 17.123], [0.716, 2.195, 22.463], [1.91, 6.203, 15.304], [5.478, 2.182, 19.01], [0.707, 5.699, 22.467], [3.24, 2.193, 22.662], [6.002, 3.951, 24.419], [3.866, 2.407, 20.358], [3.562, 0.442, 24.475], [3.713, 9.025, 20.15], [0.202, 9.323, 19.075], [6.78, 6.979, 15.356], [0.502, 3.268, 17.022], [7.375, 0.447, 22.952], [0.422, 1.972, 19.325], [8.486, 5.697, 22.666], [6.001, 7.44, 24.414], [7.918, 5.897, 16.617], [7.372, 3.947, 22.947], [9.946, 0.518, 18.315], [4.708, 2.194, 24.051], [8.104, 9.384, 19.268], [5.962, 2.2, 22.468], [4.02, 0.402, 17.517], [0.751, 7.446, 24.428], [5.962, 9.19, 22.462], [2.123, 3.944, 22.946], [2.124, 0.443, 22.948], [2.286, 2.214, 15.169], [9.904, 1.402, 14.749], [3.216, 8.417, 18.372], [9.4, 7.643, 16.733], [10.31, 4.215, 20.26], [3.115, 2.982, 18.553], [9.174, 9.31, 14.544], [4.06, 5.639, 18.64], [8.237, 4.031, 15.532], [1.391, 8.087, 16.809], [6.345, 0.751, 17.745], [5.867, 8.686, 14.756], [6.657, 8.282, 19.49], [1.399, 5.772, 18.16], [5.625, 2.282, 16.364], [8.954, 4.646, 12.826], [7.27, 0.618, 14.679], [7.788, 7.474, 20.844], [5.232, 7.515, 20.417], [2.854, 9.932, 16.305], [0.253, 7.812, 14.868], [0.878, 0.69, 16.834], [3.74, 4.812, 16.244], [2.716, 4.539, 14.304], [5.553, 1.74, 13.837], [4.514, 3.617, 14.039], [0.6, 6.359, 13.066], [0.715, 2.18, 15.74]]}, "run_times": ["melt and quench of 2 cells with the learned potential PET-MAD, 64 runs (172 atoms): 1,989 to 6,439 s each on 4 vCPUs (AMD EPYC, Intel Xeon).", "r²SCAN relaxation, 128 runs (172 atoms): 423 to 2,079 s each on 16 vCPUs (AMD EPYC, Intel Xeon).", "HSE06 single point, 4 runs (172 atoms): 623 to 1,666 s each on 16 vCPUs (AMD EPYC, Intel Xeon)."]}